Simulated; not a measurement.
{"formula": "Au2SnSb", "space_group": "R-3m", "property": "relaxed structure and formation energy", "method": {"name": "r²SCAN", "program": "dft", "known_error": "On compounds other than oxides and halides in our tests, it missed measured formation enthalpies by 0.06 eV per atom and volumes by 1.6% on average. Its competing phases and elements may have used any of our builds. Put on one zero, their energies agreed within 0.13 meV per atom in nine of ten, but about one magnetic run in fifty ended in another state."}, "notes": ["A learned potential took the relaxation's first steps, and DFT finished it. No distortion of lower symmetry was looked for, except any that an order of spins or orbitals brings, so the crystal may be unstable against one.", "The values with spin–orbit coupling rest on a further run, with no atom moved. All the others leave it out.", "The hull is built from a list of measured and predicted phases of these elements, in the same method. Most of those were relaxed by a learned potential and then loosely by DFT, which in a few left the potential's cell as it was.", "In our tests the cohesive energies of 22 transition metals missed by 0.4 eV per atom on average, and a compound carries its elements' errors in proportion.", "The states at the Fermi level are averaged over about 0.1 eV.", "The formation energy is relative to fcc Au, grey Sn and rhombohedral Sb.", "r²SCAN puts grey tin, the reference for Sn, about 0.1 eV per atom too far below white tin, the metal (against the real difference in Mehl et al., arXiv:2010.07168). So a metal's formation energy can be about 0.1 eV too high for each Sn atom, as our fit to measured intermetallics also finds, with a wide scatter. That changes its energy above the hull only where elemental Sn is a competing phase."], "structure": {"cell": {"a": 4.05, "c": 19.498}, "sites": [["Au", "6c", 0, 0, 0.2499], ["Sn", "3a", 0, 0, 0], ["Sb", "3b", 0, 0, 0.5]], "relaxed_in": "r²SCAN", "before_relaxation": {"source": "a calculated one from the Alexandria database", "space_group": "R-3m", "cell": {"a": 4.08, "c": 19.852}, "sites": [["Au", "6c", 0, 0, 0.2491], ["Sn", "3a", 0, 0, 0], ["Sb", "3b", 0, 0, 0.5]]}}, "values": {"formation_energy_eV_per_atom": -0.054, "energy_above_hull_meV_per_atom": 34, "cohesive_energy_eV_per_atom": 3.22, "band_gap_eV": 0.0, "states_at_fermi_level_per_eV_per_atom": 0.44, "unenhanced_sommerfeld_coefficient_mJ_per_K2_per_mol_of_atoms": 1.03, "density_g_per_cm3": 11.41, "volume_Å3_per_atom": 23.08, "magnetic_order": "none", "formation_energy_with_spin_orbit_eV_per_atom": -0.053, "band_gap_with_spin_orbit_eV": 0.0, "states_at_fermi_level_with_spin_orbit_per_eV_per_atom": 0.45, "dimensions_of_bonding": 3, "is_polar": false, "nearest_neighbours_Å": {"Au–Sb": 2.85, "Au–Sn": 2.85}, "neighbours": {"Au": "3 Sb at 2.85 Å and 3 Sn at 2.85 Å", "Sn": "6 Au at 2.85 Å [octahedron]", "Sb": "6 Au at 2.85 Å [octahedron]"}, "lowest_mixture_of_other_formulas": [{"formula": "AuSn", "space_group": "P6_3/mmc", "share_of_atoms": 0.5, "formation_energy_eV_per_atom": -0.13, "structure_is_from": "the Materials Project"}, {"formula": "AuSb2", "space_group": "Pa-3", "share_of_atoms": 0.375, "formation_energy_eV_per_atom": -0.059, "structure_is_from": "the Materials Project"}, {"formula": "Au", "share_of_atoms": 0.125}], "energy_above_that_mixture_meV_per_atom": 34}, "notes_on_the_results": {"notes": ["Another structure of this formula, one from Alexandria in space group Pm, lies 13 meV per atom above the crystal.", "No lower state came from starting with parallel or opposed spins."]}, "run_times": {"relaxation_and_ground_state": ["The learned potential PET-MAD, first guess at the structure, which DFT may not use (4 atoms): 16 s on 4 vCPUs (AMD EPYC).", "r²SCAN single point, 8 runs: from 5 s (4 atoms, 392 k-points, light settings) to 34 s (8 atoms, 196 k-points, spin-polarised, light settings) on 4 vCPUs (Intel Xeon), summing to 2.0 min.", "r²SCAN relaxation (4 atoms, 500 k-points, 6 steps): 14 s on 4 vCPUs (Intel Xeon).", "r²SCAN relaxation (4 atoms, 2,560 k-points, 6 steps): 22 s on 16 vCPUs (Intel Xeon).", "r²SCAN single point with band energies (4 atoms, 500 k-points, bands at 213 k-points): 16 s on 4 vCPUs (Intel Xeon).", "r²SCAN single point with density of states (4 atoms, 1,372 k-points): 14 s on 4 vCPUs (Intel Xeon).", "r²SCAN+SOC single point with density of states (4 atoms, 1,372 k-points): 16 s on 16 vCPUs (Intel Xeon).", "Together these used 22 vCPU-minutes."]}}